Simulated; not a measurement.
{"formula": "Rb3GaS3", "space_group": "C2/m", "property": "relaxed structure and formation energy", "method": {"name": "r²SCAN+rVV10", "program": "dft"}, "notes": ["A learned potential took the relaxation's first steps, and DFT finished it. No distortion of lower symmetry was looked for, except any that an order of spins or orbitals brings, so the crystal may be unstable against one.", "The hull is built from a list of measured and predicted phases of these elements, in the same method. Most of those were relaxed by a learned potential and then loosely by DFT, which in a few left the potential's cell as it was.", "A label such as Rb1 counts that element's sites, in the structure's order.", "The formation energy is relative to bcc Rb, α-Ga and orthorhombic S₈.", "The gap in r²SCAN+rVV10 is typically 20 to 30% too narrow, by our tests."], "structure": {"cell": {"a": 8.773, "b": 13.055, "c": 7.757, "beta": 103.11}, "sites": [["Rb", "4g", 0, 0.1774, 0], ["Rb", "4h", 0, 0.2527, 0.5], ["Rb", "4i", 0.3879, 0, 0.1501], ["Ga", "4i", 0.1657, 0, 0.6503], ["S", "4i", 0.1008, 0, 0.3386], ["S", "8j", 0.2105, 0.3582, 0.2264]], "relaxed_in": "r²SCAN+rVV10", "before_relaxation": {"source": "a calculated one, made by putting other elements into a structure from the Materials Project or the Crystallography Open Database and relaxing it with the learned potential PET-OMat", "space_group": "C2/m", "cell": {"a": 8.875, "b": 13.544, "c": 7.831, "beta": 102.61}, "sites": [["Rb", "4g", 0, 0.181, 0], ["Rb", "4h", 0, 0.2471, 0.5], ["Rb", "4i", 0.3891, 0, 0.1529], ["Ga", "4i", 0.1663, 0, 0.6484], ["S", "4i", 0.0982, 0, 0.3357], ["S", "8j", 0.2097, 0.3614, 0.2301]]}}, "values": {"formation_energy_eV_per_atom": -1.325, "energy_above_hull_meV_per_atom": 0, "cohesive_energy_eV_per_atom": 3.43, "band_gap_eV": 3.05, "gap_is_direct": false, "least_direct_gap_eV": 3.07, "density_g_per_cm3": 3.24, "volume_Å3_per_atom": 30.9, "magnetic_order": "none", "dimensions_of_bonding": 3, "is_polar": false, "nearest_neighbours_Å": {"Ga–S": 2.25, "Rb–S": 3.19}, "neighbours": {"Rb1": "6 S (2 at 3.26, 2 at 3.43 and 2 at 3.46 Å)", "Rb2": "6 S (2 at 3.26, 2 at 3.40 and 2 at 3.71 Å) and 2 Ga at 3.69 Å", "Rb3": "5 S (1 at 3.19, 2 at 3.32 and 2 at 3.40 Å) and 1 Rb at 3.37 Å", "Ga": "4 S (2 at 2.25 and 2 at 2.36 Å) [GaS₄ tetrahedron, angles 92 to 115°]", "S1": "2 Ga at 2.36 Å (88° apart) and 5 Rb (1 at 3.19, 2 at 3.46 and 2 at 3.71 Å)", "S2": "1 Ga at 2.25 Å and 6 Rb at 3.26 to 3.43 Å"}, "shortest_distances_of_other_pairs_Å": {"Ga–Ga": 3.29}, "lowest_mixture_of_other_formulas": [{"formula": "Rb4Ga2S5", "space_group": "P-1", "share_of_atoms": 0.524, "formation_energy_eV_per_atom": -1.299, "structure_is_by_analogy": true}, {"formula": "Rb5GaS4", "space_group": "Pbca", "share_of_atoms": 0.476, "formation_energy_eV_per_atom": -1.304, "structure_is_by_analogy": true}], "energy_above_that_mixture_meV_per_atom": -23}, "notes_on_the_results": {"notes": ["Through its 4 S, Ga shares an edge with 1 Ga. That count leaves out Rb.", "Another structure of this formula, one built by analogy with a form of K₃GaS₃, in space group P2_1/c, lies 3 meV per atom below the crystal, which counts as a tie, and its volume is about 3% smaller.", "The relaxed crystal is itself among the listed phases, one built by analogy with a form of Rb₃InS₃.", "No moments survive from a start with parallel spins.", "The band gap is indirect, from the zone-boundary point k = (0, 1, 0) to Γ. The least direct gap lies at Γ. Here k is in the reciprocal axes of the conventional cell."], "on_the_method": {"known_error": "On compounds with a large volume per atom in our tests, it missed measured formation enthalpies by 0.06 eV per atom and volumes by 1.7% on average. Its competing phases and elements may have used any of our builds. Put on one zero, their energies agreed within 0.13 meV per atom in nine of ten, but about one magnetic run in fifty ended in another state."}}, "run_times": {"relaxation_and_ground_state": ["The learned potential PET-MAD, first guess at the structure, which DFT may not use (14 atoms): 15 s on 4 vCPUs (AMD EPYC).", "r²SCAN+rVV10 single point, 2 runs (14 atoms): 6 s (96 k-points) and 7 s (3×3×3 k-mesh, spin-polarised) on 16 vCPUs (AMD EPYC).", "r²SCAN+rVV10 relaxation (14 atoms, 3×3×3 k-mesh, 5 steps): 9 s on 16 vCPUs (AMD EPYC).", "r²SCAN+rVV10 single point with band energies (14 atoms, 3×3×3 k-mesh, bands at 44 k-points): 8 s on 16 vCPUs (AMD EPYC).", "r²SCAN+rVV10 single point with band energies (14 atoms, 3×3×3 k-mesh, bands at 10 k-points): 15 s on 4 vCPUs (Intel Xeon).", "Together these used 10 vCPU-minutes."]}}